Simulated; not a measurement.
{"material": "amorphous SiO₂/largely crystalline HfO₂ with an oxide layer of 50% Ge and 50% Rb, at 3.6×10¹⁴ cations/cm²", "family": "thinner and thicker dipole layers between amorphous silica and largely crystalline hafnia", "design": {"dopant": "Rb", "codopant": "Ge", "share": 50, "cations": 4}, "added_cations_1e14_per_cm2": {"Ge": 1.81, "Rb": 1.81}, "method": "Learned potentials made this structure. NEP89 quenched the two films, and PET-MAD relaxed them, and then, with every mass set to 25 u, melted the middle of the stack at 5000 K, held it at 3200 K for 4.5 ps, cooled it to 1400 K in 9 ps and then to 100 K, and relaxed it. r²SCAN at 500 eV (PAW, Γ point, dipole correction) then relaxed it for up to 12 steps, towards 0.12 eV/Å. Atoms tagged 0 stayed where the potentials put them, and those tagged 2 moved as one body. The undoped stacks' and crystalline oxides' values were calculated beforehand in the DFT code, with the same PAW files. A threshold shift is the vacuum step of a blank, which is the same stack with a layer of HfO₂, less this stack's. The blank's layer has as many cations as this one. What HSE06 adds to the blank is taken from a blank with eight. No cell was tested for whether bonds still join the silica to the hafnia.", "check_against_measurements": "At this dose the method failed its check. With La, Al and Y, mean shifts from the blank were 0.165 V off, where predicting no shift gives 0.166, though the three came out in the measured order. From the stack with no layer, which wasn't the check's zero, they were 0.05 V off. The measured values were interpolated or scaled from other doses, and the other elements and quantities are unchecked at this one. No measured shift was compared for Ge. No measured shift was compared for Rb.", "limits": "There is no silicon channel, gate metal or fixed charge, and the layer was put at the interface by hand. The potentials have no explicit long-range electrostatics. PET-MAD's energies favour large dipoles more than r²SCAN's do, so it probably exaggerates differences between layers. The slab's free faces can set its gap. The melt's height is fixed by an assumed volume for each oxide, which the added thickness mostly repeats.", "note": "This is one small glass. Its step scatters from glass to glass by 0.6 to 1.2 V, depending on the layer, so only the mean of many is a prediction. A state's shares are as the DFT code divides it among the atoms, and another division would give other shares.", "zero_of_the_shifts": "The blank only adds HfO₂ to HfO₂, which should shift nothing, yet its vacuum step lies 0.21 ± 0.05 V from that of the stack with no layer, for an unknown cause. So the zero of these shifts is unsure by about that much, and those from the blank were mostly more negative than the measured ones.", "threshold_shift_of_all_cells_V": {"mean": -0.811, "standard_error": 0.086, "cells": 125, "mean_from_the_stack_with_no_layer": -0.596}, "r2SCAN": {"vacuum_step_hafnia_less_silica_eV": -0.331, "slab_gap_eV": 4.003, "highest_filled_state_shares": {"Si": 0.0, "O": 0.95, "Hf": 0.03, "Rb": 0.0, "Ge": 0.01}, "lowest_empty_state_shares": {"Si": 0.07, "O": 0.6, "Hf": 0.05, "Rb": 0.03, "Ge": 0.25}, "threshold_shift_V": -1.007, "largest_force_left_eV_per_angstrom": 0.078, "dopants": {"Ge": {"effective_coordination_number": 3.41, "oxygen_bond_angstrom": 1.719, "share_of_its_oxygens_on_Si": 0.71, "share_of_its_oxygens_on_Hf": 0.14}, "Rb": {"effective_coordination_number": 6.8, "oxygen_bond_angstrom": 3.065, "share_of_its_oxygens_on_Si": 0.59, "share_of_its_oxygens_on_Hf": 0.53}}, "Si_O_Si_bridges": 44, "oxygens_on_one_Si": 8, "O_O_bonds": 0}, "structure_from_the_learned_potentials": {"cell_angstrom": [10.5, 10.5, 28.0], "elements": "Si O O O O Si Si O O O Si O Si O O Si Si O Si Si O O O O O O O Si O O Si O O O O O O O Si O Si Si O O Si O Si O O O O Si O O O O Si O O O Si O O Si O O Si O O Si Si Si O O O O Hf O O Hf Hf O O O O O Hf O O O O O Hf O O O Hf O O O O O O Hf O O Hf Hf Hf O O O O O Hf O O Hf Hf Hf O O Hf O O Hf O O O O Hf Hf O O Hf O Hf O Hf Hf O Hf Hf O Rb Rb Ge O O O O O Ge", "tags": "111110100100100011010101010011010011110010011010100100100001111001011011112111211211121112121122212211112122121221111112222221212122112222122222111111111", "positions_angstrom": [[7.495, 3.946, 13.922], [5.736, 8.873, 10.048], [4.145, 7.415, 12.726], [8.566, 0.212, 13.167], [6.994, 4.423, 15.317], [1.683, 9.349, 5.979], [9.128, 7.021, 9.589], [3.358, 4.165, 8.575], [4.925, 0.256, 5.736], [8.323, 8.321, 10.132], [9.61, 0.079, 6.163], [5.833, 0.377, 8.203], [3.133, 1.923, 11.406], [0.012, 7.313, 8.855], [5.95, 8.423, 5.407], [5.747, 9.278, 8.473], [8.066, 2.26, 10.125], [2.271, 3.222, 11.784], [7.364, 8.308, 6.251], [6.031, 1.741, 12.281], [2.105, 6.207, 7.822], [0.075, 4.255, 12.504], [8.967, 1.576, 5.985], [0.266, 1.728, 13.22], [4.511, 8.769, 7.528], [2.161, 8.39, 11.332], [7.072, 8.589, 7.834], [4.584, 9.181, 5.934], [9.327, 1.575, 10.939], [2.515, 0.505, 11.887], [1.116, 0.447, 8.284], [4.471, 2.076, 12.228], [8.209, 4.13, 6.675], [3.106, 8.949, 5.256], [8.794, 3.014, 14.047], [2.056, 5.919, 12.316], [6.755, 1.538, 10.827], [6.057, 0.441, 13.248], [8.014, 2.541, 6.907], [8.266, 6.064, 8.576], [7.239, 9.855, 13.555], [0.682, 6.831, 7.451], [0.907, 7.991, 6.372], [0.148, 9.934, 11.992], [6.898, 8.111, 10.924], [1.533, 2.036, 8.269], [9.788, 0.776, 12.314], [8.243, 2.182, 8.479], [1.39, 4.933, 10.045], [2.145, 10.183, 7.291], [6.48, 2.259, 6.5], [1.566, 9.867, 11.229], [10.131, 0.107, 7.721], [10.202, 5.732, 6.795], [6.512, 3.083, 13.006], [7.892, 6.78, 6.082], [8.597, 5.654, 7.026], [3.987, 2.076, 7.309], [8.492, 9.428, 5.844], [9.39, 6.135, 10.928], [1.402, 4.589, 11.637], [3.517, 6.442, 10.174], [7.866, 5.284, 13.062], [5.31, 1.259, 6.94], [0.48, 10.253, 5.285], [3.537, 1.858, 9.861], [3.064, 2.584, 8.507], [1.296, 10.292, 9.718], [6.624, 6.492, 10.933], [2.675, 5.5, 9.142], [3.02, 7.049, 11.629], [10.361, 3.218, 13.775], [1.987, 0.123, 17.064], [5.525, 8.164, 17.049], [2.012, 9.253, 20.93], [2.213, 2.904, 17.015], [7.246, 9.325, 17.135], [3.893, 5.704, 15.043], [9.01, 9.253, 20.929], [3.745, 9.26, 17.27], [1.989, 6.772, 18.644], [3.762, 8.927, 22.743], [7.294, 5.401, 19.064], [3.69, 5.396, 19.133], [0.296, 0.126, 19.107], [2.007, 1.281, 20.729], [0.479, 4.166, 17.128], [0.298, 5.353, 19.026], [2.044, 5.424, 17.129], [5.511, 4.002, 20.929], [9.056, 5.08, 17.102], [9.012, 4.005, 20.932], [5.565, 6.894, 18.656], [0.494, 3.805, 15.108], [3.76, 1.234, 22.683], [0.26, 6.486, 22.694], [3.762, 10.366, 21.212], [7.051, 8.664, 12.432], [7.261, 6.485, 22.688], [2.012, 4.005, 20.927], [0.226, 7.902, 18.996], [7.216, 0.105, 19.012], [3.756, 0.136, 18.987], [5.492, 1.482, 18.514], [0.264, 3.675, 22.742], [3.726, 8.829, 15.144], [5.51, 7.781, 22.319], [0.26, 10.368, 21.213], [7.055, 4.261, 17.283], [7.26, 3.675, 22.744], [5.445, 5.466, 17.295], [0.26, 8.929, 22.742], [9.008, 1.281, 20.732], [3.776, 2.667, 18.936], [3.772, 4.176, 17.51], [7.461, 2.594, 18.374], [1.9, 8.134, 17.085], [8.988, 1.323, 18.647], [9.058, 6.657, 18.55], [9.01, 7.781, 22.32], [9.012, 6.532, 20.735], [3.762, 6.485, 22.691], [5.51, 2.53, 22.318], [5.508, 1.28, 20.732], [0.26, 1.235, 22.685], [2.06, 1.503, 18.534], [7.259, 8.926, 22.743], [3.748, 7.918, 18.816], [5.508, 6.528, 20.735], [5.47, 0.149, 17.018], [9.011, 2.53, 22.318], [2.01, 7.782, 22.323], [9.07, 0.086, 17.094], [7.375, 7.908, 18.688], [0.261, 5.12, 21.22], [5.512, 9.252, 20.927], [3.762, 5.119, 21.218], [7.262, 1.234, 22.69], [0.269, 9.285, 17.534], [7.261, 5.117, 21.217], [2.01, 6.532, 20.738], [2.011, 2.53, 22.315], [7.262, 10.368, 21.216], [3.761, 3.676, 22.743], [9.668, 7.032, 14.365], [3.485, 1.351, 14.836], [3.946, 7.264, 14.509], [7.314, 9.285, 15.035], [0.071, 2.569, 18.308], [9.203, 8.028, 16.942], [7.876, 3.832, 10.479], [5.371, 2.95, 17.034], [7.887, 5.327, 11.336]]}, "structure_after_r2SCAN": {"cell_angstrom": [10.5, 10.5, 28.0], "elements": "Si O O O O Si Si O O O Si O Si O O Si Si O Si Si O O O O O O O Si O O Si O O O O O O O Si O Si Si O O Si O Si O O O O Si O O O O Si O O O Si O O Si O O Si O O Si Si Si O O O O Hf O O Hf Hf O O O O O Hf O O O O O Hf O O O Hf O O O O O O Hf O O Hf Hf Hf O O O O O Hf O O Hf Hf Hf O O Hf O O Hf O O O O Hf Hf O O Hf O Hf O Hf Hf O Hf Hf O Rb Rb Ge O O O O O Ge", "tags": "111110100100100011010101010011010011110010011010100100100001111001011011112111211211121112121122212211112122121221111112222221212122112222122222111111111", "positions_angstrom": [[7.542, 3.894, 13.867], [5.732, 8.866, 10.041], [4.263, 7.458, 12.616], [8.609, 0.177, 13.127], [7.15, 4.31, 15.308], [1.683, 9.349, 5.979], [9.13, 7.016, 9.592], [3.358, 4.165, 8.575], [4.925, 0.256, 5.736], [8.323, 8.315, 10.122], [9.61, 0.079, 6.163], [5.833, 0.377, 8.203], [3.166, 1.864, 11.383], [0.012, 7.313, 8.855], [5.95, 8.423, 5.407], [5.747, 9.278, 8.473], [8.085, 2.236, 10.124], [2.341, 3.192, 11.741], [7.364, 8.308, 6.251], [6.067, 1.689, 12.295], [2.105, 6.207, 7.822], [0.169, 4.25, 12.51], [8.967, 1.576, 5.985], [0.333, 1.666, 13.131], [4.511, 8.769, 7.528], [2.178, 8.336, 11.293], [7.072, 8.589, 7.834], [4.584, 9.181, 5.934], [9.364, 1.537, 10.89], [2.53, 0.452, 11.848], [1.116, 0.447, 8.284], [4.501, 1.963, 12.21], [8.209, 4.13, 6.675], [3.106, 8.949, 5.256], [8.844, 2.956, 13.859], [2.19, 5.884, 12.309], [6.794, 1.5, 10.839], [6.123, 0.404, 13.281], [8.014, 2.541, 6.907], [8.266, 6.064, 8.576], [7.303, 9.803, 13.543], [0.682, 6.831, 7.451], [0.907, 7.991, 6.372], [0.158, 9.866, 11.939], [6.895, 8.092, 10.909], [1.533, 2.036, 8.269], [9.822, 0.725, 12.259], [8.243, 2.182, 8.479], [1.407, 4.944, 10.059], [2.145, 10.183, 7.291], [6.48, 2.259, 6.5], [1.582, 9.812, 11.196], [10.131, 0.107, 7.721], [10.202, 5.732, 6.795], [6.494, 3.06, 12.995], [7.892, 6.78, 6.082], [8.597, 5.654, 7.026], [3.987, 2.076, 7.309], [8.492, 9.428, 5.844], [9.39, 6.123, 10.925], [1.492, 4.572, 11.645], [3.566, 6.434, 10.127], [7.856, 5.26, 13.032], [5.31, 1.259, 6.94], [0.48, 10.253, 5.285], [3.556, 1.825, 9.833], [3.064, 2.584, 8.507], [1.312, 10.257, 9.691], [6.622, 6.473, 10.893], [2.675, 5.5, 9.142], [3.102, 7.037, 11.59], [10.429, 3.142, 13.714], [2.154, -0.066, 17.006], [5.686, 7.974, 16.986], [2.188, 9.052, 20.865], [2.372, 2.706, 16.964], [7.409, 9.145, 17.105], [4.146, 5.677, 14.894], [9.186, 9.052, 20.864], [3.919, 9.084, 17.24], [2.172, 6.572, 18.575], [3.938, 8.726, 22.678], [7.462, 5.21, 19.003], [3.855, 5.202, 19.077], [0.468, -0.078, 19.037], [2.183, 1.079, 20.664], [0.649, 3.981, 17.101], [0.488, 5.152, 18.952], [2.238, 5.224, 17.053], [5.687, 3.8, 20.864], [9.225, 4.88, 17.068], [9.188, 3.804, 20.867], [5.727, 6.696, 18.593], [0.565, 3.622, 15.079], [3.936, 1.033, 22.618], [0.436, 6.285, 22.628], [3.938, 10.165, 21.147], [7.07, 8.635, 12.41], [7.437, 6.284, 22.623], [2.188, 3.804, 20.862], [0.398, 7.699, 18.922], [7.394, -0.102, 18.943], [3.927, -0.061, 18.922], [5.673, 1.288, 18.461], [0.439, 3.474, 22.677], [3.893, 8.781, 15.076], [5.686, 7.58, 22.254], [0.436, 10.167, 21.148], [7.223, 4.069, 17.258], [7.435, 3.474, 22.679], [5.593, 5.263, 17.247], [0.436, 8.728, 22.677], [9.184, 1.08, 20.667], [3.942, 2.458, 18.888], [3.942, 3.958, 17.484], [7.642, 2.385, 18.309], [2.083, 7.939, 17.017], [9.17, 1.121, 18.59], [9.226, 6.462, 18.485], [9.186, 7.58, 22.254], [9.188, 6.331, 20.67], [3.938, 6.284, 22.626], [5.686, 2.328, 22.253], [5.684, 1.079, 20.667], [0.436, 1.034, 22.62], [2.215, 1.301, 18.478], [7.435, 8.725, 22.678], [3.918, 7.724, 18.764], [5.684, 6.327, 20.67], [5.646, -0.035, 16.97], [9.187, 2.329, 22.253], [2.186, 7.581, 22.257], [9.242, -0.112, 17.031], [7.546, 7.708, 18.617], [0.437, 4.919, 21.154], [5.688, 9.05, 20.862], [3.938, 4.918, 21.152], [7.437, 1.033, 22.624], [0.441, 9.078, 17.468], [7.437, 4.916, 21.152], [2.185, 6.331, 20.673], [2.187, 2.329, 22.25], [7.438, 10.167, 21.15], [3.936, 3.475, 22.677], [9.747, 6.953, 14.247], [3.529, 1.152, 14.794], [4.166, 7.243, 14.41], [7.435, 9.176, 14.989], [0.241, 2.369, 18.259], [9.374, 7.824, 16.868], [7.897, 3.809, 10.47], [5.547, 2.754, 16.988], [7.882, 5.312, 11.312]]}, "run_times": ["melt and quench of 2 cells with the learned potential PET-MAD, 64 runs (153 atoms): 1,929 to 5,661 s each on 4 vCPUs (AMD EPYC, Intel Xeon).", "r²SCAN relaxation, 128 runs (153 atoms): 96 to 841 s each on 16 vCPUs (AMD EPYC, Intel Xeon).", "HSE06 single point, 4 runs (153 atoms): 446 to 728 s each on 16 vCPUs (AMD EPYC, Intel Xeon)."]}